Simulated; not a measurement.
{"formula": "Mg3SnSe4", "space_group": "I-42m", "property": "effective masses", "method": {"name": "r²SCAN+rVV10 without spin–orbit coupling or phonons, as the bare bands' conductivity masses, averaged over each edge's carriers at 300 K", "program": "The DFT code and BoltzTraP2 26.3.1", "known_error": "In our tests against HSE06 with spin–orbit coupling, r²SCAN's mean masses were 8% off for the electrons of 12 semiconductors and 13% off for the holes of nine, which were mostly too light."}, "notes": ["A carrier's mass is the harmonic mean over directions.", "The distance to the next band is the least at one k-point, among the states within 0.1 eV of the edge.", "Spin–orbit coupling on its heavy atoms can change the masses markedly.", "Coordinates of k are in the reciprocal axes of the conventional cell.", "The remaining notes are on the crystal's structure and ground state.", "The gap in r²SCAN+rVV10 is typically 20 to 30% too narrow, by our tests."], "caution": "Some of these results are doubtful; see the notes after them.", "structure": {"cell": {"a": 6.158, "c": 12.08}, "sites": [["Mg", "2a", 0, 0, 0], ["Mg", "4d", 0, 0.5, 0.25], ["Sn", "2b", 0, 0, 0.5], ["Se", "8i", 0.2265, 0.2265, 0.1355]], "relaxed_in": "r²SCAN+rVV10", "starting_structure": "a calculated one from the Alexandria database"}, "values": {"electron_mass_mₑ": 0.58, "electron_masses_by_direction_mₑ": {"in the ab plane": 0.46, "along c": 1.2}, "electron_density_of_states_mass_mₑ": 0.97, "effective_density_of_conduction_states_at_300_K_per_cm3": 2.4e+19, "conduction_bottom_at": "Γ", "distance_to_the_next_conduction_band_eV": 0.0, "hole_mass_mₑ": 0.84, "hole_masses_by_direction_mₑ": {"in the ab plane": 0.57, "along c": 13}, "hole_density_of_states_mass_mₑ": 3.8, "effective_density_of_valence_states_at_300_K_per_cm3": 1.9e+20, "valence_top_at": "zone-boundary point k = (0.5, 0, 0.5)", "distance_to_the_next_valence_band_eV": 2.1}, "ground_state": {"method": "r²SCAN+rVV10", "program": "dft", "energy_above_hull_meV_per_atom": 151, "magnetic_order": "none"}, "notes_on_the_results": {"notes": ["With spin–orbit coupling the conduction bottom is at a point near k = (0.03, 0.03, 1), so the electrons' masses may differ from these."]}, "run_times": {"this_property": ["r²SCAN+rVV10 single point with band energies, 2 runs (8 atoms, 36 k-points): 13 s (bands at 30 k-points) and 17 s (bands at 68 k-points) on 4 vCPUs (AMD EPYC).", "r²SCAN+rVV10 single point with band energies, 4 runs (8 atoms, 36 k-points): from 9 s (bands at 169 k-points) to 21 s (bands at 320 k-points) on 16 vCPUs (AMD EPYC), summing to 58 s.", "BoltzTraP2, band interpolation and Boltzmann transport (8 atoms, 4 bands, 477 irreducible k-points): 11 s on 4 vCPUs (AMD EPYC).", "Together these used 18 vCPU-minutes."]}}